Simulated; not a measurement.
{"formula": "SrNi5Sn2", "space_group": "Immm", "property": "electric field gradients and quadrupole couplings", "method": {"name": "r²SCAN", "program": "our DFT code", "known_error": "In our tests on 74 crystals, 83 quadrupole couplings of various elements lay typically 10% from the measured ones, and within 25% four times in five, though small ones can be far off."}, "notes": ["The gradients are for atoms at rest. Vzz is the tensor's principal value of largest size. A coupling is the size of eQVzz/h, for the isotope's tabulated quadrupole moment Q (Stone, IAEA, INDC(NDS)-0833, 2021). A site's number counts its element's sites in the structure's order.", "Spin–orbit coupling is left out, which can move the gradients at and beside Sn. In our tests it moved some heavy elements' by next to nothing, and Bi's in Bi₂Se₃ by over half."], "caution": "Some of these results are doubtful; see the notes after them.", "structure": {"cell": {"a": 3.928, "b": 6.614, "c": 10.306}, "sites": [["Sr", "2a", 0, 0, 0], ["Ni", "2d", 0.5, 0, 0.5], ["Ni", "8l", 0, 0.1787, 0.3814], ["Sn", "4j", 0.5, 0, 0.2577]], "relaxed_in": "r²SCAN", "starting_structure": "a calculated one from the Alexandria database"}, "values": {"sites": {"Sr": {"Vzz_1e21_V_per_m2": 5.14, "asymmetry": 0.67, "isotope": "87Sr", "quadrupole_coupling_size_MHz": 37.9, "highest_NQR_line_MHz": 6.09}, "Ni1": {"Vzz_1e21_V_per_m2": 1.1, "asymmetry": 0.0, "Vzz_axis": "along a", "isotope": "61Ni", "quadrupole_coupling_size_MHz": 4.31, "highest_NQR_line_MHz": 2.15}, "Ni2": {"Vzz_1e21_V_per_m2": 1.19, "asymmetry": 0.32, "Vzz_axis": "at 70° to its shortest bond (to Ni)", "isotope": "61Ni", "quadrupole_coupling_size_MHz": 4.65, "highest_NQR_line_MHz": 2.36}, "Sn": {"Vzz_1e21_V_per_m2": -11.0, "asymmetry": 0.67}}}, "ground_state": {"method": "r²SCAN", "program": "our DFT code", "energy_above_hull_meV_per_atom": 193, "magnetic_order": "none"}, "notes_on_the_results": {"notes": ["By Löwdin's projections, Ni1's d orbitals hold 8.90 electrons, and dxy + dx²−y² − (dxz + dyz)/2 − dz² is +0.10, with z along the axis of Vzz; Ni2's d orbitals hold 8.94 electrons, and dxy + dx²−y² − (dxz + dyz)/2 − dz² is +0.05, with z along the axis of Vzz. These counts move charge from anions to cations, so they compare only between sites with like neighbours, and to about 0.03 electron. A positive imbalance makes Vzz more positive, but uneven p orbitals, which aren't counted, often outweigh it.", "The gradient at Ni1 and Ni2 is less sure than the known error says. In our repeats of gradients over 0.3 × 10²¹ V/m² that passed our other checks, our DFT code's and VASP's sizes differed by over a quarter at 17 of 48 sites of Ni and 12 of 44 of Ir, against 4% of all others.", "At Sr and Sn, a coarser mesh of k-points may change the gradient by up to a quarter, or by 0.04 × 10²¹ V/m² where it is small."]}, "run_times": {"this_property": ["Our DFT code, r²SCAN single point with electric field gradients, 2 runs (8 atoms): 9 s (1,536 k-points) and 21 s (3,072 k-points) on 16 vCPUs (AMD EPYC).", "Our DFT code, r²SCAN single point (8 atoms, 675 k-points): 17 s on 4 vCPUs (AMD EPYC).", "Together these used 9.1 vCPU-minutes."]}}